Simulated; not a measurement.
{"formula": "ZrRh4Zn2Ga", "space_group": "P4/mmm", "property": "surface energy and work function", "of": {"face": "(0 0 1)", "terminations": ["ZnGa, with 2 Rh at 1.47 Å beneath it as cut", "2 Rh, with ZrZn at 1.64 Å beneath it as cut"]}, "method": {"name": "r²SCAN on a slab", "program": "dft", "known_error": "In our r²SCAN tests, work functions were 0.2 eV too low on average and up to 0.7 (37 faces of 16 crystals), and five elements' mean surface energies within 21% of measurement; compounds' are untested."}, "notes": ["The surface stress is rough: in our test on one face of a metal, it went from 0.8 to 1.9 N/m with the mesh and the thickness.", "The slab's two sides differ, so its energy and stress are their means, and any pair of numbers is in the order of the terminations.", "The slab is bare and stoichiometric. A learned potential (PET-OMat) chose its cut and starting positions, from which r²SCAN relaxed it, with its middle held. A reconstruction may have been missed, and no other thickness was tried."], "values": {"mean_surface_energy_J_per_m2": 2.29, "work_function_eV": [3.2, 4.31], "mean_tensile_surface_stress_averaged_over_directions_N_per_m": 0.4, "outer_atoms_move_out_from_slab_middle_A": [{"Zn": -0.04, "Ga": -0.17}, {"Rh": -0.18}]}, "structure": {"cell": {"a": 4.293, "c": 6.212}, "sites": [["Zr", "1a", 0, 0, 0], ["Rh", "4i", 0, 0.5, 0.2639], ["Zn", "1b", 0, 0, 0.5], ["Zn", "1c", 0.5, 0.5, 0], ["Ga", "1d", 0.5, 0.5, 0.5]], "relaxed_in": "r²SCAN", "starting_structure": "a calculated one from the Open Quantum Materials Database", "slab": {"atoms": 24, "thickness_A": 18.6, "surface_cell": {"a": 4.29, "b": 4.29, "gamma": 90.0}}}, "ground_state": {"method": "r²SCAN", "program": "dft", "energy_above_hull_meV_per_atom": 0, "magnetic_order": "none"}, "notes_on_the_results": {"notes": ["The cut breaks 21.7 Rh–Ga (2.60 Å), 21.7 Rh–Zn (2.60 Å), 10.9 Rh–Rh (2.93 Å), 5.4 Zn–Ga (3.11 Å) and 5.4 Zr–Zn (3.11 Å) bonds per nm², for the two new faces together.", "Another cut of this face gives 2.22 J/m²."]}, "run_times": {"this_property": ["The learned potential PET-OMat, first guess at the structure, which DFT may not use (8 atoms): 19 s on 4 vCPUs (AMD EPYC).", "The learned potential PET-OMat, screening and relaxations of candidate slabs, 3 runs (at most 112 atoms): from 39 s (1 face) to 3.0 min (13 faces) on 16 vCPUs (AMD EPYC), summing to 4.4 min.", "r²SCAN relaxation in a fixed cell, 6 runs (cell with vacuum): from 15 s (24 atoms, 81 k-points, 5 steps) to 56 s (48 atoms, 25 k-points, 5 steps) on 16 vCPUs, summing to 3.7 min.", "r²SCAN single point, 8 runs: from 24 s (24 atoms, 117 k-points, cell with vacuum) to 2.9 min (48 atoms, 56 k-points, cell with vacuum) on 16 vCPUs, summing to 8.3 min.", "r²SCAN single point, 3 runs (8 atoms): from 32 s (1,859 k-points) to 98 s (1,976 k-points) on 4 vCPUs (Intel Xeon), summing to 3.2 min.", "Together these used 4.6 vCPU-hours.", "These runs were for 6 cuts of its faces together."]}}